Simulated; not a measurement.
{"formula": "RuS2", "space_group": "Pnnm", "property": "phonon spectrum", "method": {"name": "harmonic phonons by finite displacements in r²SCAN", "program": "The DFT code for the forces and phonopy 4.13 for the interpolation, with our own scripts for the force constants and sums", "known_error": "In our tests of r²SCAN on insulators without moments, the highest optical frequency at Γ, without any longitudinal shift, was typically 1.3% from the measured one (91 crystals) and the entropy at 298 K 1.2% (62), with nine in ten within about 6 and 4%, but one soft polar mode was 30% too low."}, "notes": ["The force constants are from frozen waves at 9 distinct wavevectors, on a superlattice that is at least 11 Å across.", "The LO–TO splitting is from Born charges and ε∞ found by perturbation theory with r²SCAN.", "The sums over the modes are given whether or not the crystal survives to each temperature, and leave out anharmonicity and thermal expansion.", "An instability between the calculated wavevectors could be missed, as could a weak one to a uniform strain.", "The Debye temperature is that of a Debye spectrum with the same mean frequency, and can lie far from the usual one, which rests on the sound waves.", "The dispersion's lines are in the reciprocal axes of the conventional cell, and run from Γ up to the wave that doubles the primitive cell. A point with * is interpolated, which is least sure for the lowest branches, and can make a real mode imaginary. At ζ = 0 the longitudinal modes have their shift for that direction.", "Wavevectors q are in the reciprocal axes of the conventional cell."], "caution": "The crystal's structure or ground state is in some doubt; see the notes after the results.", "structure": {"cell": {"a": 4.563, "b": 5.648, "c": 3.579}, "sites": [["Ru", "2a", 0, 0, 0], ["S", "4g", 0.1969, 0.3824, 0]], "relaxed_in": "r²SCAN", "starting_structure": "a calculated one from the Alexandria database"}, "values": {"has_imaginary_modes": false, "highest_frequency_cm-1": 471, "optical_frequencies_at_gamma_cm-1": [162, 198, 224, 303, 325, 334, 338, 343, 353, 354, 368, 374, 387, 404, 471], "frequencies_at_zone_boundary_cm-1": {"q = (0, 1/2, 0)": [109, 109, 128, 128, 204, 204, 300, 300, 339, 339, 352, 352, 357, 357, 387, 387, 445, 445], "q = (1/2, 0, 0)": [139, 139, 153, 153, 204, 204, 279, 279, 331, 331, 351, 351, 373, 373, 384, 384, 441, 441], "q = (1/2, 1/2, 0)": [142, 142, 177, 177, 208, 208, 255, 255, 313, 313, 367, 367, 390, 390, 411, 411, 414, 414], "q = (1/2, 0, 1/2)": [176, 176, 186, 186, 243, 243, 304, 304, 346, 346, 346, 346, 359, 359, 378, 378, 419, 419], "q = (0, 0, 1/2)": [176, 176, 214, 214, 245, 245, 278, 278, 326, 326, 348, 348, 368, 368, 374, 374, 433, 433], "q = (1/2, 1/2, 1/2)": [187, 187, 219, 219, 243, 243, 280, 280, 293, 293, 358, 358, 358, 358, 388, 388, 430, 430], "q = (0, 1/2, 1/2)": [208, 208, 219, 219, 239, 239, 255, 255, 333, 333, 371, 371, 380, 380, 393, 393, 393, 393]}, "dispersion_cm-1": {"(ζ, 0, 0)": {"ζ = 0": [0, 0, 0, 162, 198, 225, 303, 325, 338, 343, 352, 354, 368, 368, 374, 387, 404, 471], "ζ = 1/8*": [43, 43, 65, 162, 202, 222, 300, 309, 337, 340, 355, 361, 364, 373, 376, 390, 404, 468], "ζ = 1/4*": [83, 84, 123, 160, 209, 210, 290, 291, 335, 335, 355, 359, 360, 378, 389, 391, 408, 460], "ζ = 3/8*": [116, 121, 154, 164, 193, 212, 281, 283, 332, 333, 350, 356, 367, 377, 386, 387, 425, 451], "ζ = 1/2": [139, 139, 153, 153, 204, 204, 279, 279, 331, 331, 351, 351, 373, 373, 384, 384, 441, 441]}, "(0, ζ, 0)": {"ζ = 0": [0, 0, 0, 162, 199, 224, 308, 325, 334, 338, 343, 353, 354, 374, 387, 404, 405, 471], "ζ = 1/8*": [28, 34, 62, 158, 194, 224, 301, 331, 334, 338, 341, 353, 355, 372, 386, 404, 406, 470], "ζ = 1/4*": [57, 68, 117, 148, 182, 225, 294, 322, 338, 339, 344, 354, 357, 366, 382, 403, 412, 467], "ζ = 3/8*": [84, 100, 131, 146, 180, 219, 294, 310, 337, 340, 348, 355, 357, 360, 382, 396, 428, 458], "ζ = 1/2": [109, 109, 128, 128, 204, 204, 300, 300, 339, 339, 352, 352, 357, 357, 387, 387, 445, 445]}, "(0, 0, ζ)": {"ζ = 0": [0, 0, 0, 162, 198, 224, 303, 325, 334, 338, 343, 353, 354, 368, 387, 393, 404, 471], "ζ = 1/8*": [48, 60, 83, 177, 205, 224, 291, 319, 326, 340, 348, 352, 364, 364, 387, 393, 407, 467], "ζ = 1/4*": [95, 119, 160, 210, 220, 221, 276, 307, 320, 325, 351, 354, 357, 377, 384, 401, 408, 458], "ζ = 3/8*": [139, 170, 211, 218, 227, 239, 273, 290, 315, 329, 342, 356, 360, 372, 377, 395, 418, 446], "ζ = 1/2": [176, 176, 214, 214, 245, 245, 278, 278, 326, 326, 348, 348, 368, 368, 374, 374, 433, 433]}}, "density_of_states": {"bin_width_cm-1": 25, "percent_of_modes": [0, 0, 0, 1, 2, 3, 5, 8, 10, 4, 3, 7, 7, 8, 15, 14, 5, 5, 1]}, "mean_frequency_cm-1": 300, "mean_frequency_by_element_cm-1": {"Ru": 219, "S": 341}, "debye_temperature_of_the_mean_frequency_K": 576, "widest_gap_cm-1": 0, "zero_point_energy_meV_per_atom": 55.8, "vibrational_free_energy_meV_per_atom": {"50 K": 56, "100 K": 55, "200 K": 47, "298 K": 31, "600 K": -57, "1000 K": -231}, "vibrational_entropy_J_per_K_mol_atoms": {"50 K": 0.5, "100 K": 3.3, "200 K": 11.9, "298 K": 19.5, "600 K": 35.3, "1000 K": 47.7}, "isochoric_heat_capacity_J_per_K_mol_atoms": {"50 K": 1.6, "100 K": 7.6, "200 K": 17.0, "298 K": 20.8, "600 K": 23.8, "1000 K": 24.5}, "isochoric_specific_heat_at_298_K_J_per_g_K": 0.377, "mean_on_site_force_constant_N_per_m": {"Ru": 317, "S": 230}, "rms_displacement_along_one_axis_at_298_K_Å": {"Ru": 0.049, "S": 0.057}, "rms_displacement_along_one_axis_at_0_K_Å": {"Ru": 0.029, "S": 0.041}, "rms_displacement_by_axis_at_298_K_Å": {"Ru": {"a": 0.049, "b": 0.047, "c": 0.051}, "S": {"a": 0.058, "b": 0.055, "c": 0.058}}}, "measured": ["Measured on RuS2 (Pa-3): heat capacity 60.81 J/(mol K) (powder, 298.15 K, adiabatic calorimetry).", "Measured on RuS2 (pyrite type, Pa-3): heat capacity 62.2 J/(mol K), or 20.7 J/(K·mol of atoms) (298 K).", "Measured on RuS2 (Pa-3): standard entropy 56.04 J/(mol K) (powder, 298.15 K, adiabatic calorimetry)."], "ground_state": {"method": "r²SCAN", "program": "dft", "energy_above_hull_meV_per_atom": 31, "magnetic_order": "none"}, "notes_on_the_results": {"notes": ["The optical frequencies at Γ are without the shift of the longitudinal modes, which takes none above the highest.", "The zone's boundary is listed only where a wave doubles the cell. The softest mode there has 70% of its kinetic energy on Ru and 30% on S, and moves the atoms mostly along c. Ru moves furthest.", "The spectrum has no gap wider than 6 cm⁻¹.", "The remaining notes are on the crystal's structure and ground state.", "The crystal lies 31 meV per atom above another structure of this formula, a measured one (COD 9016356) in space group Pa-3.", "At its size, the gap in r²SCAN is typically 20 to 40% too narrow, by our tests, and can be under half the real one."]}, "run_times": {"this_property": ["r²SCAN single point, 9 runs (6 atoms, 576 k-points): 18 to 41 s each on 4 vCPUs (Intel Xeon), summing to 5.4 min.", "r²SCAN single point, 31 runs: from 7 s (12 atoms, 288 k-points) to 71 s (24 atoms, 144 k-points) on 16 vCPUs, summing to 14 min.", "r²SCAN DFPT permittivity and Born charges with their ground state (6 atoms, 160 k-points, further k-points of its own for the field's response): 44 s on 4 vCPUs (Intel Xeon).", "phonopy, phonon spectrum and thermal properties from given force constants (6 atoms): 2 s on 4 vCPUs (Intel Xeon).", "phonopy, phonon density of states from given force constants (6 atoms): 2 s on 4 vCPUs (Intel Xeon).", "phonopy, phonon dispersion from given force constants (6 atoms): 2 s on 4 vCPUs (Intel Xeon).", "Together these used 4.2 vCPU-hours."]}}